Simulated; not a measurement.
{"formula": "Ba4RhIr2O10", "space_group": "Cmc2_1", "property": "relaxed structure and formation energy", "method": {"name": "r²SCAN", "program": "Our DFT code, and our DFT code for spin–orbit coupling, in r²SCAN's locally collinear form", "known_error": "On oxides and halides in our tests, it missed measured formation enthalpies by 0.07 eV per atom and volumes by 1% on average. Its competing phases and elements may have used one too. Put on one zero, their energies agreed within 0.13 meV per atom in nine of ten, but about one magnetic run in fifty ended in another state."}, "notes": ["A learned potential took the relaxation's first steps, and DFT finished it. No distortion of lower symmetry was looked for, except any that an order of spins or orbitals brings, so the crystal may be unstable against one.", "The values with spin–orbit coupling rest on a further run, with no atom moved and the spins started along c. All the others leave it out. In our tests on six compounds, our DFT code and VASP differed by 0.01 eV per atom on average in the coupling's effect on the formation energy.", "The hull is built from a list of measured and predicted phases of these elements, in the same method. Most of those were relaxed by a learned potential and then loosely by DFT, which in a few left the potential's cell as it was.", "In our tests the cohesive energies of 22 transition metals missed by 0.4 eV per atom on average, and a compound carries its elements' errors in proportion.", "A label such as Ba1 counts that element's sites, in the structure's order.", "The formation energy is relative to bcc Ba, fcc Rh, fcc Ir and O₂ molecules.", "Its two gaps alone don't show whether spin–orbit coupling has inverted the bands.", "The magnetic orders were compared without spin–orbit coupling, which is strong on Ir, and can change which is lowest.", "r²SCAN can choose the wrong magnetic order, or give one to a crystal that really has none."], "caution": "Some of these results are doubtful; see the notes after them.", "structure": {"cell": {"a": 5.778, "b": 13.245, "c": 13.234}, "sites": [["Ba", "4a", 0, 0.0051, 0], ["Ba", "4a", 0, 0.2113, 0.2392], ["Ba", "4a", 0, 0.2894, 0.5194], ["Ba", "4a", 0, 0.4917, 0.7603], ["Rh", "4a", 0, 0.3724, 0.03], ["Ir", "4a", 0, 0.13, 0.7329], ["Ir", "4a", 0, 0.2495, 0.8807], ["O", "4a", 0, 0.0173, 0.2208], ["O", "4a", 0, 0.2106, 0.0275], ["O", "4a", 0, 0.2896, 0.7319], ["O", "4a", 0, 0.4795, 0.5421], ["O", "8b", 0.229, 0.1365, 0.848], ["O", "8b", 0.2286, 0.3602, 0.9136], ["O", "8b", 0.2456, 0.1427, 0.6329]], "relaxed_in": "r²SCAN", "before_relaxation": {"source": "a guess, made by putting other elements into another crystal's structure, and relaxing or resizing it with learned potentials", "space_group": "Cc", "cell": {"a": 5.791, "b": 13.26, "c": 13.233, "beta": 90.07}, "sites": [["Ba", "4a", 0, 0.0042, 0], ["Ba", "4a", 0.0018, 0.2094, 0.2441], ["Ba", "4a", 0.0018, 0.2921, 0.5216], ["Ba", "4a", 0.4982, 0.0073, 0.2627], ["Rh", "4a", 0.0034, 0.3702, 0.0353], ["Ir", "4a", 0.0015, 0.1321, 0.7365], ["Ir", "4a", 0.4949, 0.2525, 0.3821], ["O", "4a", 0.0013, 0.4825, 0.5449], ["O", "4a", 0.0034, 0.0136, 0.2266], ["O", "4a", 0.222, 0.357, 0.9142], ["O", "4a", 0.2273, 0.1359, 0.8553], ["O", "4a", 0.259, 0.3626, 0.3472], ["O", "4a", 0.2689, 0.1431, 0.4207], ["O", "4a", 0.2821, 0.1423, 0.6505], ["O", "4a", 0.2932, 0.3602, 0.1201], ["O", "4a", 0.4942, 0.2096, 0.2333], ["O", "4a", 0.4985, 0.2902, 0.5296]]}}, "values": {"formation_energy_eV_per_atom": -1.989, "energy_above_hull_meV_per_atom": 0, "cohesive_energy_eV_per_atom": 5.3, "band_gap_eV": 0.26, "gap_is_direct": true, "least_direct_gap_eV": 0.26, "density_g_per_cm3": 7.85, "volume_Å3_per_atom": 14.89, "magnetic_order": "ferromagnetic", "kind_of_order_is_decided_in_this_method": false, "net_moment_μB_per_formula_unit": 1.0, "formation_energy_with_spin_orbit_eV_per_atom": -2.0, "band_gap_with_spin_orbit_eV": 0.23, "dimensions_of_bonding": 3, "is_polar": true, "nearest_neighbours_Å": {"Ir–O": 1.95, "Rh–O": 1.97, "Ba–O": 2.54}, "neighbours": {"Ba1 and Ba4": "10 O at 2.70 to 3.00 Å [more O from 3.71 Å]", "Ba2 and Ba3": "10 O at 2.54 to 2.95 Å", "Rh": "6 O at 1.97 to 2.14 Å and 1 Ir at 2.56 Å [RhO₆ octahedron, angles 81 to 98°]", "Ir1": "6 O at 1.95 to 2.11 Å and 1 Ir at 2.52 Å [IrO₆ octahedron, angles 82 to 96°]", "Ir2": "6 O (1 at 2.01, 2 at 2.02 and 3 at 2.04 Å), 1 Ir at 2.52 Å and 1 Rh at 2.56 Å [IrO₆ octahedron, angles 81 to 99°]", "O1": "1 Ir at 1.96 Å and 4 Ba (1 at 2.58, 1 at 2.93 and 2 at 2.94 Å)", "O2, O6 and O7": "1 Ir at 1.95 to 2.02 Å, 1 Rh at 2.01 to 2.14 Å (Ir–O–Rh 76 to 169°) and 4 Ba at 2.73 to 3.00 Å", "O3 and O5": "2 Ir at 2.02 to 2.11 Å (75 to 77° apart) and 4 Ba at 2.70 to 2.97 Å", "O4": "1 Rh at 1.97 Å and 4 Ba (1 at 2.54, 1 at 2.89 and 2 at 2.95 Å)"}, "shortest_distances_of_other_pairs_Å": {"Ba–Rh": 3.41, "Ba–Ir": 3.44, "Ba–Ba": 3.85}, "lowest_mixture_of_other_formulas": [{"formula": "Ba4Ir3O10", "space_group": "Cmce", "share_of_atoms": 0.6, "formation_energy_eV_per_atom": -1.971, "structure_is_from": "the Materials Project"}, {"formula": "Ba9Rh8O24", "space_group": "R-3c", "share_of_atoms": 0.301, "formation_energy_eV_per_atom": -1.952, "structure_is_from": "the Materials Project"}, {"formula": "Ba5Ir2O10", "space_group": "Cmc2_1", "share_of_atoms": 0.075, "formation_energy_eV_per_atom": -2.192, "structure_is_by_analogy": true}, {"formula": "Ba2IrO5", "space_group": "Pnma", "share_of_atoms": 0.024, "formation_energy_eV_per_atom": -2.066, "structure_is_from": "Alexandria"}], "energy_above_that_mixture_meV_per_atom": -5}, "notes_on_the_results": {"notes": ["The crystal's relaxation began in space group Cc with 34 atoms in the primitive cell, and ended within 0.03 Å of the higher symmetry of space group Cmc2_1.", "Through its 10 O, each Ba shares faces with 5 to 6 Ba, 1 to 2 Rh and 2 to 4 Ir, edges with 2 to 4 Ba, 0 to 1 Rh and 0 to 1 Ir, and corners with 6 Ba, 0 to 2 Rh and 2 to 3 Ir. Through its 6 O, Rh shares faces with 6 Ba and 1 Ir, an edge with 1 Ba, and corners with 4 Ba and 2 Ir. Through its 6 O, Ir1 shares faces with 6 Ba and 1 Ir, an edge with 1 Ba, and corners with 4 Ba and 2 Rh. Through its 6 O, Ir2 shares faces with 6 Ba, 1 Rh and 1 Ir, and corners with 6 Ba.", "No other structure of this formula was found to lie lower.", "The magnetic order is undecided, since the lowest states are too close to rank with confidence.", "The band gap is direct, at the zone-boundary point k = (0, 1, 0). Both edges of the gap belong to the minority spin. The valence bands are as high at a point near k = (0.4, 0, 0), to within 0.01 eV. Here k is in the reciprocal axes of the conventional cell.", "Without a U, the gap in r²SCAN of a compound with moments on an open d shell can be several times too narrow.", "The two runs' gaps are 0.23 eV with the coupling and 0.27 eV without it. The gap with the coupling is given as it stands, so its difference from the ground state's own gap includes the change of PAW data. With the coupling, single spins ended up to 67° from their starting order and axis, so its changes include that.", "With spin–orbit coupling, Ir's spin density can point many ways within each atom, and r²SCAN has no unique form for that. The run with it takes the locally collinear form, which follows the spin's direction at each point. The gap and Ir's spin can depend strongly on that choice, and on the code. The projected form, which is our DFT code's default and takes only the spin along one axis, tends to give narrower gaps, and the multicollinear form wider ones. None is known to be the most accurate. We haven't tested this form's energies or densities of states against another code."]}, "run_times": {"relaxation_and_ground_state": ["The learned potential PET-MAD, first guess at the structure, which DFT may not use (34 atoms): 22 s on 4 vCPUs (AMD EPYC).", "Our DFT code, r²SCAN single point, 16 runs: from 15 s (34 atoms, 40 k-points, light settings) to 1.8 min (68 atoms, 24 k-points, spin-polarised, light settings) on 16 vCPUs, summing to 15 min.", "Our DFT code, r²SCAN relaxation, 7 runs: from 66 s (34 atoms, 40 k-points, 9 steps) to 6.3 min (34 atoms, 80 k-points, spin-polarised, 14 steps) on 16 vCPUs (AMD EPYC), summing to 17 min.", "Our DFT code, r²SCAN single point with band energies, 2 runs (34 atoms, 80 k-points, spin-polarised): 81 s (bands at 15 k-points) and 2.4 min (bands at 76 k-points) on 16 vCPUs (AMD EPYC).", "Our DFT code, r²SCAN single point with band energies (34 atoms, 24 k-points, bands at 17 k-points, spin-polarised): 1.8 min on 16 vCPUs (Intel Xeon).", "Our DFT code, r²SCAN+SOC single point with band energies (34 atoms, 24 k-points, bands at 17 k-points, with a search for the band edges over many further k-points): 11 min on 16 vCPUs (Intel Xeon).", "Together these used 13 vCPU-hours."]}}